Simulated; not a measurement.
{"formula": "Ti3Co4Ga", "space_group": "R-3m", "property": "relaxed structure and formation energy", "method": {"name": "r²SCAN", "program": "dft", "known_error": "On magnetic metals in our tests, it missed measured formation enthalpies by 0.08 eV per atom and volumes by 2% on average. Its competing phases and elements may have used one too. Put on one zero, their energies agreed within 0.13 meV per atom in nine of ten, but about one magnetic run in fifty ended in another state."}, "notes": ["A learned potential took the relaxation's first steps, and DFT finished it. No distortion of lower symmetry was looked for, except any that an order of spins or orbitals brings, so the crystal may be unstable against one.", "The hull is built from a list of measured and predicted phases of these elements, in the same method. Most of those were relaxed by a learned potential and then loosely by DFT, which in a few left the potential's cell as it was.", "In our tests the cohesive energies of 22 transition metals missed by 0.4 eV per atom on average, and a compound carries its elements' errors in proportion.", "The states at the Fermi level are averaged over about 0.1 eV.", "A label such as Ti1 counts that element's sites, in the structure's order.", "The formation energy is relative to ω-Ti (lower in r²SCAN than its usual form), ferromagnetic fcc Co (lower in r²SCAN than its usual form) and α-Ga.", "Our list of phases has no other structure of this formula, so none was compared.", "r²SCAN puts the magnetic metals Cr, Fe and Co too low in energy beside many of their compounds, so one that has been made can seem unstable, most of all where that element is among its competing phases. In our tests, the formation energies of CoSb, Co₂P, Zr₂Co, HfCo₂, FeGe, FeSi and Cr₃Si lay about 0.1 to 0.2 eV per atom above measured ones, but those of Pt's alloys with Cr or Fe (CrPt₃, FePt, FePt₃ and Fe₃Pt) lay about as far below.", "r²SCAN can give a metal moments that are too large, or that the real one lacks, and can choose the wrong order."], "values": {"formation_energy_eV_per_atom": -0.463, "energy_above_hull_meV_per_atom": 0, "cohesive_energy_eV_per_atom": 4.94, "band_gap_eV": 0.0, "states_at_fermi_level_per_eV_per_atom": 0.28, "unenhanced_sommerfeld_coefficient_mJ_per_K2_per_mol_of_atoms": 0.65, "density_g_per_cm3": 7.28, "volume_Å3_per_atom": 12.79, "magnetic_order": "ferromagnetic", "kind_of_order_is_decided_in_this_method": true, "net_moment_μB_per_formula_unit": 3.0, "dimensions_of_bonding": 3, "is_polar": false, "nearest_neighbours_Å": {"Ti–Co": 2.5, "Co–Ga": 2.57}, "neighbours": {"Ti1": "8 Co (2 at 2.51 and 6 at 2.54 Å) and 6 Ti at 3.00 Å", "Ti2": "8 Co at 2.50 to 2.62 Å, 3 Ga at 2.90 Å and 3 Ti at 3.00 Å", "Co1": "5 Ti (3 at 2.50, 1 at 2.51 and 1 at 2.53 Å), 3 Ga at 2.57 Å and 6 Co (3 at 2.94 and 3 at 3.01 Å)", "Co2": "7 Ti (3 at 2.54, 3 at 2.59 and 1 at 2.62 Å), 1 Ga at 2.60 Å and 6 Co (3 at 2.91 and 3 at 2.94 Å)", "Ga": "8 Co (6 at 2.57 and 2 at 2.60 Å) and 6 Ti at 2.90 Å"}, "lowest_mixture_of_other_formulas": [{"formula": "TiCo", "space_group": "Pm-3m", "share_of_atoms": 0.5, "formation_energy_eV_per_atom": -0.408, "structure_is_from": "the Materials Project"}, {"formula": "Co2TiGa", "space_group": "Fm-3m", "share_of_atoms": 0.5, "formation_energy_eV_per_atom": -0.509, "structure_is_from": "the Materials Project"}], "energy_above_that_mixture_meV_per_atom": -5}, "structure": {"cell": {"a": 4.156, "c": 20.525}, "sites": [["Ti", "3a", 0, 0, 0], ["Ti", "6c", 0, 0, 0.2458], ["Co", "6c", 0, 0, 0.1225], ["Co", "6c", 0, 0, 0.3733], ["Ga", "3b", 0, 0, 0.5]], "relaxed_in": "r²SCAN", "before_relaxation": {"source": "a calculated one from the Alexandria database", "space_group": "R-3m", "cell": {"a": 4.164, "c": 20.575}, "sites": [["Ti", "3a", 0, 0, 0], ["Ti", "6c", 0, 0, 0.246], ["Co", "6c", 0, 0, 0.1218], ["Co", "6c", 0, 0, 0.3728], ["Ga", "3b", 0, 0, 0.5]]}}, "notes_on_the_results": {"notes": ["The relaxed crystal is itself among the listed phases, one from Alexandria.", "It has no gap, as the valence and conduction bands overlap, by at least 0.47 eV."]}, "run_times": {"relaxation_and_ground_state": ["The learned potential PET-OMat, first guess at the structure, which DFT may not use (8 atoms): 9 s on 4 vCPUs (AMD EPYC).", "r²SCAN single point, 4 runs (spin-polarised): from 10 s (8 atoms, 108 k-points) to 2.6 min (8 atoms, 500 k-points, light settings) on 4 vCPUs, summing to 4.5 min.", "r²SCAN single point (16 atoms, 256 k-points, spin-polarised, light settings): 28 s on 16 vCPUs (Intel Xeon).", "r²SCAN relaxation (8 atoms, 392 k-points, spin-polarised, 6 steps): 16 s on 4 vCPUs (Intel Xeon 6975P-C).", "r²SCAN relaxation, 2 runs (16 atoms, spin-polarised): 92 s (200 k-points, 7 steps) and 2.2 min (192 k-points, 6 steps) on 16 vCPUs (Intel Xeon).", "r²SCAN single point, 15 runs: from 7 s (8 atoms, 512 k-points, spin-polarised, light settings) to 2.5 min (16 atoms, 250 k-points, spin-polarised, light settings) on 4 vCPUs, summing to 9.1 min.", "r²SCAN single point, 3 runs (16 atoms, spin-polarised): from 43 s (432 k-points) to 49 s (420 k-points) on 16 vCPUs, summing to 2.3 min.", "r²SCAN single point with band energies, 2 runs (8 atoms, 864 k-points, spin-polarised): 3 s (bands at 6 k-points) and 4 s (bands at 213 k-points) on one H100 GPU.", "r²SCAN single point with band energies, 3 runs (8 atoms, 864 k-points, spin-polarised): from 31 s to 54 s (both of those: bands at 370 k-points) on 4 vCPUs, summing to 2.2 min.", "Together these used 2.8 vCPU-hours and 7 s of an H100."]}}